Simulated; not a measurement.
{"formula": "ICl", "space_group": "P2_1/c", "property": "the formation energy and the cohesive energy", "method": {"name": "the RPA on formation and cohesion, starting from the crystal as relaxed in r²SCAN+rVV10", "program": "VASP 6.6.1", "as_run": ["VASP calculated the energy by the RPA, with exact exchange, on r²SCAN's orbitals, for the structure that r²SCAN+rVV10 relaxed, and moved no atom."], "by_quantity": ["formation energy, cohesive energy: RPA"], "in_general": "Exact exchange plus correlation in the random-phase approximation (RPA), on r²SCAN's orbitals, for the relaxed crystal, its elements and most free atoms, without vibrations. It takes metals and magnets. In our tests it missed 41 measured formation enthalpies by 0.05 eV per atom on average, and r²SCAN by 0.07. Twelve light insulators' cohesive energies were 0.1 to 0.4 eV per atom below the measurements in Goldzak et al. (2022). VASP gives the exchange and correlation energies. In a second check, our DFT code repeats them for the crystal and most elements, but no free atom. Our own scripts combine and extrapolate runs with several cutoffs, k-meshes, boxes and frozen cores.", "caveats": ["The error is judged from the changes with the k-mesh and from tests against a second program. The cohesive energy's error also has an allowance for the free atoms, which is largest, and partly a guess, for an open d shell. Both errors leave out the RPA's own error.", "The RPA's orbitals, r²SCAN's and not PBEsol's, were chosen here partly because they matched measured energies and volumes slightly better, in tests that may have included this crystal."]}, "notes": ["VASP calculated the energy by the RPA, with exact exchange, on r²SCAN's orbitals, for the structure that r²SCAN+rVV10 relaxed, and moved no atom.", "The exact exchange has a correction for the frozen outer core of I, from separate runs with and without those shells in the valence.", "The error is judged from the changes with the k-mesh and from tests against a second program. The cohesive energy's error also has an allowance for the free atoms, which is largest, and partly a guess, for an open d shell. Both errors leave out the RPA's own error. Between two forms of one formula the elements cancel, which usually leaves an error of 0.01 to 0.025 eV per atom. The calculations went as far as 16 k-points for ICl, with reduced cutoffs on the finest mesh."], "structure": {"cell": {"a": 11.873, "b": 4.282, "c": 11.72, "beta": 116.43}, "sites": [["I", "4e", 0.1859, 0.1255, 0.1104], ["I", "4e", 0.2933, 0.6259, 0.8667], ["Cl", "4e", 0.091, 0.1452, 0.3835], ["Cl", "4e", 0.4679, 0.6461, 0.3455]], "relaxed_in": "r²SCAN+rVV10", "starting_structure": "a measured one from the Crystallography Open Database"}, "values": {"formation_energy_by_the_RPA_in_eV_per_atom": -0.16, "cohesive_energy_by_the_RPA_in_eV_per_atom": 1.34}, "notes_on_the_results": {"notes": ["Formation energy by the RPA: −0.16 ± 0.03 eV per atom, from solid I₂ (space group Cmce) and Cl₂ molecules, whose energies were found beforehand. Solid I is as r²SCAN+rVV10 relaxed it.", "r²SCAN+rVV10 itself gives a formation energy of −0.251 eV per atom.", "Cohesive energy by the RPA: 1.34 ± 0.05 eV per atom, from free atoms, without zero-point motion. For comparison, it gives 1.18 for solid I₂ and 1.16 for Cl₂ molecules, in eV per atom.", "r²SCAN+rVV10 itself gives a cohesive energy of 1.63 eV per atom. On the same structure as the RPA, exact exchange alone gives −0.1 eV per atom. All of these leave out spin–orbit coupling, which lowers a free atom of I, whose shell is open. That alone would make a measured cohesive energy lower, by up to about 0.17 eV per atom."], "on_the_method": {"uncertainty_of_the_calculation": {"formation energy": "0.03 eV per atom", "cohesive energy": "0.05 eV per atom"}}}, "run_times": {"this_calculation": ["Choice of k-meshes: 3 s on 4 vCPUs (AMD EPYC).", "VASP, r²SCAN ground state, 4 runs (16 atoms): from 27 s (5 k-points) to 6.0 min (432 k-points) on 16 vCPUs, summing to 8.0 min.", "VASP, RPA@r²SCAN total energy with its ground state (16 atoms, 2 k-points, 400 eV cutoff, all bands, 267 eV response cutoff): 1.9 h on 32 vCPUs (Intel Xeon).", "VASP, EXX@r²SCAN energy with its ground state, 2 runs (16 atoms, 3 k-points): 49 s to 2.7 min each on 16 vCPUs.", "VASP, RPA@r²SCAN total energy at reduced cutoffs with its ground state, 3 runs (16 atoms, 320 eV cutoff, bands to 220 eV, 150 eV response cutoff): from 10 min (2 k-points) to 4.2 h (16 k-points) on 32 vCPUs, summing to 4.9 h.", "Together these used 221 vCPU-hours."]}}